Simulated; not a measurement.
{"material": "Ta on c-BN(110)", "family": "contacts to nitride semiconductors", "design": {"semiconductor": "c-BN", "face": "(110)", "contact": "Ta"}, "name": "Ta on c-BN(110)", "semiconductor": "c-BN", "semiconductor_face": "(110)", "contact": "Ta", "contact_structure": "bcc", "contact_space_group": "Im-3m", "spin": "none, so any magnetic order is left out", "terminating_element": null, "segregated_element": null, "method": "Periodic cells of alternating semiconductor and contact, each with two interfaces and its own orientation of the contact, which takes the strain. The learned potential PET-MAD chose each cell's endings and arrangement. Our DFT code then relaxed all but the semiconductor's middle in r²SCAN (PAW, 480 eV). A barrier joins r²SCAN's Fermi level to the bulk's HSE06 band edges through the electrostatic potential in that middle, with spin–orbit coupling in the valence edge. It and the interface energy are means of the cell's two interfaces. The interface energy is against the bulk semiconductor and the strained contact, whose strain energy is the learned potential's, at the chemical potentials given, which are in the middle of any range that is left free, and against the pure element for any added atoms. That with no reservoir has each cell at the potentials that favour it least, of those that the two crystals allow. A relaxation has settled once its forces are under 0.12 eV/Å and the next step promises under 0.03 eV, or once they are under 0.35 eV/Å and two steps have gained under 0.03 eV.", "check_against_measurements": {"summary": "This method failed its comparison with measurements on such contacts. Against published electron barriers of 13 contacts on GaN and AlN, it was 1.16 eV off (root mean square), though studies of n-type and p-type layers differ by more than that among themselves. Within one study, the difference between two contacts was 1.00 eV off, which is worse than the 0.42 eV of predicting none. AlGaN₂, BN, most compounds and interface energies are unchecked. That comparison came before the search was made to favour stoichiometric faces, and a rerun of most of its cases was still worse than predicting none. The calculated gaps of GaN and AlN are 3.15 and 5.61 eV, against a measured 3.43 (Liu et al., MRS Proceedings) and 6.02 (Physical Review B 82, 075208, 2010). So these values are this method's, and aren't known to be a real contact's.", "properties": {}}, "notes": ["every interface is clean and at 0 K; the search lets the outer 3 to 4 Å of each crystal mix, which for a reactive metal can take up most or all of the contact, as that may be only 11 Å thick", "the search is short and can miss the lowest arrangement, and the barriers have no image lowering or band bending", "the k-mesh is shifted to leave out the zone's centre, so states at a band's very edge aren't sampled; a negative barrier means that the Fermi level lies in the band, and its size is rough", "VASP supplied the band edges' small steps from the k-mesh to the true extrema, and the spin–orbit shift", "in choosing the cells, any more or less N than a stoichiometric face has was priced at whichever end of the semiconductor's range of chemical potentials favours it least"], "electron_barrier_eV": 3.14, "hole_barrier_eV": 2.65, "hse06_band_gap_eV": 5.78, "interface_energy_J_per_m2": 2.79, "interface_energy_with_no_reservoir_J_per_m2": 2.85, "values_are": "means over the cells", "cells_without_a_result": 0, "barrier_standard_error_eV": 0.16, "barrier_standard_error_is": "from the 0.27 eV by which such a contact's cells usually scatter", "chemical_potentials_against_the_elements_eV": {"B": -1.32, "N": -1.32, "Ta": 0.0}, "cells": [{"contact_face": "(110)", "contact_strains_percent": [6.5, -6.4], "area_angstrom2": 46.2, "formula": "B80N80Ta36", "electron_barrier_eV": 3.27, "hole_barrier_eV": 2.51, "interface_energy_J_per_m2": 2.68, "k_mesh": [4, 4, 1], "largest_force_eV_per_angstrom": 0.255, "relaxation_settled": true, "thickest_mixed_layer_angstrom": 0.0, "contact_atoms": 36, "contact_atoms_over_3.6_angstrom_from_the_semiconductors": 24, "structure_from_the_learned_potential": {"lattice_angstrom": [[-5.11, 3.613, 0.0], [-2.555, -7.227, 0.0], [-2.575, 1.498, 34.982]], "species": ["Ta", "Ta", "Ta", "Ta", "Ta", "Ta", "Ta", "Ta", "Ta", "Ta", "Ta", "Ta", "N", "N", "B", "N", "B", "B", "B", "B", "N", "N", "N", "B", "N", "B", "B", "N", "N", "N", "B", "B", "N", "N", "N", "B", "B", "B", "B", "B", "N", "N", "B", "B", "N", "B", "B", "N", "N", "N", "N", "B", "B", "N", "B", "B", "B", "B", "N", "N", "N", "N", "N", "N", "N", "N", "N", "B", "B", "B", "B", "B", "N", "N", "N", "N", "N", "B", "B", "B", "B", "B", "N", "N", "N", "N", "N", "B", "B", "B", "B", "B", "N", "N", "N", "N", "N", "B", "B", "B", "B", "B", "N", "N", "N", "N", "N", "B", "B", "B", "B", "B", "N", "N", "N", "N", "N", "B", "B", "B", "B", "B", "N", "N", "B", "N", "B", "B", "B", "N", "B", "N", "B", "N", "N", "N", "B", "N", "N", "B", "B", "B", "N", "B", "B", "N", "B", "B", "B", "N", "N", "N", "B", "N", "B", "N", "N", "B", "B", "N", "B", "N", "N", "N", "B", "B", "B", "B", "N", "B", "N", "N", "Ta", "Ta", "Ta", "Ta", "Ta", "Ta", "Ta", "Ta", "Ta", "Ta", "Ta", "Ta", "Ta", "Ta", "Ta", "Ta", "Ta", "Ta", "Ta", "Ta", "Ta", "Ta", "Ta", "Ta"], "cartesian_positions_angstrom": [[-3.799, -6.106, -13.968], [-3.802, -3.079, -13.931], [-1.227, -1.883, -13.916], [-6.348, -1.268, -13.903], [-6.365, -4.253, -13.896], [-3.831, -0.038, -13.887], [-5.059, -5.232, -11.595], [-5.098, -2.163, -11.533], [-2.531, -1.048, -11.541], [-2.575, -6.926, -11.509], [-2.546, -3.959, -11.484], [-5.104, 0.875, -11.422], [-5.112, 2.651, -9.635], [-5.114, -0.902, -9.608], [-6.416, -1.753, -9.556], [-5.11, -4.544, -9.553], [-3.812, -5.359, -9.53], [-3.811, 1.832, -9.53], [-1.298, -1.785, -9.516], [-3.826, -1.756, -9.507], [-2.558, -0.941, -9.474], [-2.554, -4.507, -9.47], [-6.393, -2.733, -8.316], [-5.111, -3.613, -8.308], [-3.816, -6.351, -8.312], [-5.102, -0.001, -8.304], [-7.657, -3.63, -8.306], [-3.84, -2.721, -8.289], [-3.823, 0.884, -8.293], [-1.267, -2.725, -8.284], [-2.546, 0.002, -8.276], [-2.549, -3.598, -8.261], [-5.111, -4.529, -7.024], [-5.112, -0.911, -7.032], [-5.107, 2.698, -7.029], [-6.39, -1.805, -7.016], [-3.829, -5.424, -7.008], [-3.835, -1.806, -7.001], [-1.273, -1.814, -7.0], [-3.827, 1.795, -7.008], [-2.559, -4.514, -6.999], [-2.549, -0.911, -6.999], [-5.106, -3.618, -5.744], [-5.105, -0.006, -5.743], [-6.386, -2.714, -5.751], [-2.551, -7.227, -5.745], [-2.547, -0.008, -5.729], [-3.827, -6.327, -5.742], [-1.273, -2.718, -5.738], [-3.828, 0.893, -5.74], [-3.834, -2.71, -5.737], [-2.556, -3.613, -5.729], [-6.384, -1.807, -4.464], [-5.106, 2.711, -4.475], [-3.827, -1.806, -4.459], [-3.832, -5.422, -4.462], [-1.27, -1.809, -4.462], [-3.83, 1.804, -4.466], [-5.109, -4.518, -4.47], [-5.106, -0.907, -4.471], [-2.549, -0.908, -4.46], [-2.556, -4.519, -4.468], [-3.832, -2.71, -3.194], [-3.832, 0.903, -3.194], [-1.278, -2.71, -3.194], [-3.832, -6.323, -3.194], [-6.387, -2.71, -3.194], [-2.555, 0.0, -3.194], [-5.11, -3.613, -3.194], [0.0, 0.0, -3.194], [-2.555, -3.613, -3.194], [-5.11, 0.0, -3.194], [-2.555, -0.903, -1.916], [-5.11, -4.517, -1.916], [-5.11, 2.71, -1.916], [-2.555, -4.517, -1.916], [-5.11, -0.903, -1.916], [-3.832, -5.42, -1.916], [-3.832, -1.807, -1.916], [-6.387, -1.807, -1.916], [-1.278, -1.807, -1.916], [-3.832, 1.807, -1.916], [-3.832, -6.323, -0.639], [-3.832, -2.71, -0.639], [-6.387, -2.71, -0.639], [-1.278, -2.71, -0.639], [-3.832, 0.903, -0.639], [-2.555, -3.613, -0.639], [-2.555, 0.0, -0.639], [-5.11, 0.0, -0.639], [-2.555, -7.227, -0.639], [-5.11, -3.613, -0.639], [-2.555, -4.517, 0.639], [-2.555, -0.903, 0.639], [-5.11, -0.903, 0.639], [-5.11, 2.71, 0.639], [-5.11, -4.517, 0.639], [-1.278, -1.807, 0.639], [-3.832, -5.42, 0.639], [-3.832, 1.807, 0.639], [-6.387, -1.807, 0.639], [-3.832, -1.807, 0.639], [-1.278, -2.71, 1.916], [-3.832, -6.323, 1.916], [-3.832, 0.903, 1.916], [-6.387, -2.71, 1.916], [-3.832, -2.71, 1.916], [-2.555, -7.227, 1.916], [-2.555, -3.613, 1.916], [-5.11, -3.613, 1.916], [-5.11, 0.0, 1.916], [-2.555, 0.0, 1.916], [-5.11, 2.71, 3.194], [-2.555, -4.517, 3.194], [-5.11, -4.517, 3.194], [-5.11, -0.903, 3.194], [-2.555, -0.903, 3.194], [-6.387, -1.807, 3.194], [-1.278, -1.807, 3.194], [-3.832, -1.807, 3.194], [-3.832, 1.807, 3.194], [-3.832, -5.42, 3.194], [-1.278, -2.712, 4.463], [-3.83, -6.327, 4.463], [-2.552, -7.23, 4.46], [-3.83, -2.713, 4.475], [-2.552, -3.618, 4.467], [-5.109, -3.615, 4.464], [-5.107, 0.0, 4.466], [-6.388, -2.715, 4.47], [-2.553, -0.002, 4.46], [-3.83, 0.902, 4.476], [-1.278, -1.807, 5.732], [-5.106, 2.711, 5.74], [-2.56, -0.901, 5.742], [-5.109, -4.517, 5.748], [-3.826, -5.421, 5.732], [-2.549, -4.518, 5.749], [-5.111, -0.908, 5.751], [-3.83, -1.807, 5.744], [-3.832, 1.811, 5.74], [-6.387, -1.812, 5.742], [-1.287, -2.709, 7.006], [-7.658, -3.609, 7.005], [-2.559, 0.01, 7.003], [-3.829, -6.322, 7.004], [-5.108, -3.611, 7.013], [-2.554, -3.615, 7.012], [-5.121, 0.001, 7.017], [-3.832, -2.714, 7.025], [-3.842, 0.904, 7.028], [-6.383, -2.707, 7.035], [-1.278, -1.783, 8.252], [-5.108, 2.698, 8.284], [-3.825, -5.407, 8.278], [-2.559, -0.903, 8.29], [-5.105, -4.529, 8.291], [-3.831, 1.815, 8.306], [-3.829, -1.795, 8.312], [-2.542, -4.536, 8.316], [-6.383, -1.808, 8.307], [-5.115, -0.917, 8.323], [-1.276, -2.684, 9.466], [-1.277, 0.878, 9.476], [-2.541, 0.057, 9.512], [-2.575, -7.198, 9.513], [-5.084, -3.578, 9.526], [-2.528, -3.548, 9.536], [-3.824, -2.733, 9.552], [-5.136, 0.069, 9.557], [-3.828, 0.91, 9.605], [-6.386, -2.76, 9.634], [-6.38, -4.523, 11.42], [-1.27, -2.134, 11.481], [-6.406, -1.49, 11.51], [-1.253, 0.774, 11.538], [-3.818, -0.335, 11.536], [-3.783, -3.409, 11.59], [-2.56, 1.771, 13.889], [-5.096, -2.441, 13.896], [-5.077, 0.543, 13.906], [-5.068, 3.54, 13.917], [-2.531, -1.267, 13.934], [-2.529, -4.294, 13.969], [-1.259, 0.842, 16.291], [-6.364, -1.57, 16.298], [-1.256, -2.167, 16.298], [-3.809, 2.643, 16.286], [-3.816, -3.37, 16.303], [-3.808, -0.361, 16.297], [-5.097, 3.551, 18.678], [-5.094, -2.474, 18.688], [-5.097, 0.537, 18.691], [-2.536, 1.737, 18.681], [-2.536, -4.28, 18.69], [-2.536, -1.273, 18.694]]}, "structure_relaxed_in_r2scan": {"lattice_angstrom": [[-5.11, 3.613, 0.0], [-2.555, -7.227, 0.0], [-2.57, 1.55, 34.795]], "species": ["Ta", "Ta", "Ta", "Ta", "Ta", "Ta", "Ta", "Ta", "Ta", "Ta", "Ta", "Ta", "N", "N", "B", "N", "B", "B", "B", "B", "N", "N", "N", "B", "N", "B", "B", "N", "N", "N", "B", "B", "N", "N", "N", "B", "B", "B", "B", "B", "N", "N", "B", "B", "N", "B", "B", "N", "N", "N", "N", "B", "B", "N", "B", "B", "B", "B", "N", "N", "N", "N", "N", "N", "N", "N", "N", "B", "B", "B", "B", "B", "N", "N", "N", "N", "N", "B", "B", "B", "B", "B", "N", "N", "N", "N", "N", "B", "B", "B", "B", "B", "N", "N", "N", "N", "N", "B", "B", "B", "B", "B", "N", "N", "N", "N", "N", "B", "B", "B", "B", "B", "N", "N", "N", "N", "N", "B", "B", "B", "B", "B", "N", "N", "B", "N", "B", "B", "B", "N", "B", "N", "B", "N", "N", "N", "B", "N", "N", "B", "B", "B", "N", "B", "B", "N", "B", "B", "B", "N", "N", "N", "B", "N", "B", "N", "N", "B", "B", "N", "B", "N", "N", "N", "B", "B", "B", "B", "N", "B", "N", "N", "Ta", "Ta", "Ta", "Ta", "Ta", "Ta", "Ta", "Ta", "Ta", "Ta", "Ta", "Ta", "Ta", "Ta", "Ta", "Ta", "Ta", "Ta", "Ta", "Ta", "Ta", "Ta", "Ta", "Ta"], "cartesian_positions_angstrom": [[-3.812, -6.076, -13.928], [-3.838, -3.034, -13.905], [-1.225, -1.853, -13.864], [-6.36, -1.225, -13.859], [-6.386, -4.216, -13.86], [-3.85, 0.007, -13.862], [-5.055, -5.194, -11.611], [-5.102, -2.137, -11.542], [-2.546, -0.933, -11.527], [-2.588, -6.903, -11.487], [-2.582, -3.92, -11.455], [-5.122, 0.926, -11.403], [-5.121, 2.638, -9.626], [-5.124, -0.916, -9.619], [-6.437, -1.748, -9.543], [-5.108, -4.544, -9.56], [-3.8, -5.362, -9.538], [-3.818, 1.844, -9.522], [-1.317, -1.79, -9.501], [-3.816, -1.751, -9.511], [-2.56, -0.922, -9.466], [-2.56, -4.487, -9.45], [-6.396, -2.729, -8.311], [-5.113, -3.608, -8.324], [-3.818, -6.346, -8.309], [-5.115, 0.003, -8.318], [-7.666, -3.623, -8.31], [-3.844, -2.713, -8.297], [-3.835, 0.891, -8.299], [-1.279, -2.721, -8.277], [-2.55, 0.015, -8.286], [-2.56, -3.588, -8.26], [-5.112, -4.522, -7.028], [-5.112, -0.904, -7.032], [-5.107, 2.707, -7.023], [-6.392, -1.802, -7.023], [-3.827, -5.415, -7.024], [-3.837, -1.804, -7.015], [-1.277, -1.802, -7.008], [-3.832, 1.805, -7.021], [-2.556, -4.51, -6.996], [-2.556, -0.901, -6.999], [-5.109, -3.615, -5.75], [-5.109, 0.002, -5.748], [-6.385, -2.709, -5.75], [-2.551, -7.222, -5.746], [-2.552, 0.001, -5.736], [-3.827, -6.322, -5.748], [-1.273, -2.71, -5.737], [-3.832, 0.903, -5.745], [-3.836, -2.71, -5.74], [-2.556, -3.61, -5.731], [-6.386, -1.807, -4.468], [-5.108, 2.714, -4.47], [-3.833, -1.803, -4.468], [-3.832, -5.419, -4.468], [-1.274, -1.804, -4.466], [-3.832, 1.809, -4.47], [-5.109, -4.517, -4.47], [-5.112, -0.901, -4.471], [-2.553, -0.903, -4.462], [-2.554, -4.518, -4.464], [-3.832, -2.71, -3.194], [-3.832, 0.903, -3.194], [-1.278, -2.71, -3.194], [-3.832, -6.323, -3.194], [-6.387, -2.71, -3.194], [-2.555, 0.0, -3.194], [-5.11, -3.613, -3.194], [0.0, 0.0, -3.194], [-2.555, -3.613, -3.194], [-5.11, 0.0, -3.194], [-2.555, -0.903, -1.916], [-5.11, -4.517, -1.916], [-5.11, 2.71, -1.916], [-2.555, -4.517, -1.916], [-5.11, -0.903, -1.916], [-3.832, -5.42, -1.916], [-3.832, -1.807, -1.916], [-6.387, -1.807, -1.916], [-1.278, -1.807, -1.916], [-3.832, 1.807, -1.916], [-3.832, -6.323, -0.639], [-3.832, -2.71, -0.639], [-6.387, -2.71, -0.639], [-1.278, -2.71, -0.639], [-3.832, 0.903, -0.639], [-2.555, -3.613, -0.639], [-2.555, 0.0, -0.639], [-5.11, 0.0, -0.639], [-2.555, -7.227, -0.639], [-5.11, -3.613, -0.639], [-2.555, -4.517, 0.639], [-2.555, -0.903, 0.639], [-5.11, -0.903, 0.639], [-5.11, 2.71, 0.639], [-5.11, -4.517, 0.639], [-1.278, -1.807, 0.639], [-3.832, -5.42, 0.639], [-3.832, 1.807, 0.639], [-6.387, -1.807, 0.639], [-3.832, -1.807, 0.639], [-1.278, -2.71, 1.916], [-3.832, -6.323, 1.916], [-3.832, 0.903, 1.916], [-6.387, -2.71, 1.916], [-3.832, -2.71, 1.916], [-2.555, -7.227, 1.916], [-2.555, -3.613, 1.916], [-5.11, -3.613, 1.916], [-5.11, 0.0, 1.916], [-2.555, 0.0, 1.916], [-5.11, 2.71, 3.194], [-2.555, -4.517, 3.194], [-5.11, -4.517, 3.194], [-5.11, -0.903, 3.194], [-2.555, -0.903, 3.194], [-6.387, -1.807, 3.194], [-1.278, -1.807, 3.194], [-3.832, -1.807, 3.194], [-3.832, 1.807, 3.194], [-3.832, -5.42, 3.194], [-1.277, -2.707, 4.463], [-3.832, -6.318, 4.465], [-2.553, -7.221, 4.466], [-3.831, -2.706, 4.468], [-2.555, -3.611, 4.472], [-5.106, -3.612, 4.47], [-5.11, 0.002, 4.47], [-6.383, -2.708, 4.467], [-2.556, 0.004, 4.469], [-3.834, 0.907, 4.47], [-1.275, -1.805, 5.735], [-5.106, 2.712, 5.737], [-2.555, -0.902, 5.744], [-5.107, -4.514, 5.748], [-3.83, -5.418, 5.742], [-2.552, -4.517, 5.748], [-5.108, -0.903, 5.751], [-3.83, -1.806, 5.748], [-3.831, 1.812, 5.748], [-6.385, -1.803, 5.744], [-1.274, -2.708, 6.998], [-7.658, -3.608, 7.006], [-2.552, 0.01, 7.018], [-3.824, -6.317, 7.007], [-5.105, -3.611, 7.022], [-2.548, -3.609, 7.023], [-5.11, 0.003, 7.023], [-3.831, -2.71, 7.028], [-3.831, 0.904, 7.034], [-6.379, -2.708, 7.028], [-1.277, -1.781, 8.262], [-5.107, 2.705, 8.277], [-3.822, -5.397, 8.29], [-2.561, -0.902, 8.296], [-5.105, -4.523, 8.298], [-3.83, 1.816, 8.321], [-3.831, -1.797, 8.328], [-2.536, -4.533, 8.311], [-6.383, -1.81, 8.314], [-5.114, -0.916, 8.317], [-1.274, -2.68, 9.455], [-1.276, 0.89, 9.469], [-2.53, 0.056, 9.515], [-2.585, -7.201, 9.501], [-5.089, -3.574, 9.52], [-2.515, -3.554, 9.54], [-3.824, -2.741, 9.56], [-5.152, 0.06, 9.55], [-3.839, 0.894, 9.621], [-6.389, -2.777, 9.627], [-6.396, -4.475, 11.41], [-1.306, -2.097, 11.46], [-6.41, -1.467, 11.49], [-1.258, 0.891, 11.528], [-3.813, -0.29, 11.554], [-3.77, -3.371, 11.613], [-2.576, 1.835, 13.866], [-5.104, -2.391, 13.87], [-5.082, 0.598, 13.87], [-5.053, 3.583, 13.875], [-2.564, -1.207, 13.907], [-2.526, -4.236, 13.929], [-1.262, 0.89, 16.211], [-6.372, -1.524, 16.235], [-1.249, -2.127, 16.203], [-3.816, 2.702, 16.237], [-3.827, -3.31, 16.233], [-3.838, -0.278, 16.245], [-5.115, 3.637, 18.569], [-5.096, -2.414, 18.591], [-5.112, 0.615, 18.6], [-2.535, 1.793, 18.566], [-2.563, -4.192, 18.565], [-2.546, -1.222, 18.558]]}}, {"contact_face": "(110)", "contact_strains_percent": [5.2, -2.6], "area_angstrom2": 55.4, "formula": "B96N97Ta42", "electron_barrier_eV": 3.01, "hole_barrier_eV": 2.77, "interface_energy_J_per_m2": 2.9, "rough_electron_barriers_at_the_semiconductors_upper_and_lower_faces_from_the_field_in_its_middle_eV": [2.96, 3.07], "k_mesh": [4, 4, 1], "largest_force_eV_per_angstrom": 0.116, "relaxation_settled": true, "thickest_mixed_layer_angstrom": 0.3, "contact_atoms": 42, "contact_atoms_over_3.6_angstrom_from_the_semiconductors": 25, "structure_from_the_learned_potential": {"lattice_angstrom": [[0.0, 7.227, 0.0], [-7.665, -3.613, 0.0], [3.22, 2.923, 34.702]], "species": ["Ta", "Ta", "Ta", "Ta", "Ta", "Ta", "Ta", "Ta", "Ta", "Ta", "Ta", "Ta", "Ta", "Ta", "N", "N", "N", "B", "N", "B", "B", "N", "B", "B", "N", "B", "B", "N", "N", "B", "N", "B", "B", "N", "B", "N", "B", "N", "N", "N", "N", "B", "N", "B", "N", "B", "B", "B", "N", "B", "N", "N", "B", "B", "B", "N", "N", "B", "B", "N", "B", "N", "B", "B", "N", "B", "B", "N", "N", "N", "B", "B", "N", "N", "N", "N", "N", "N", "N", "N", "B", "B", "B", "B", "B", "B", "N", "N", "N", "N", "N", "N", "B", "B", "B", "B", "B", "B", "N", "N", "N", "N", "N", "N", "B", "B", "B", "B", "B", "B", "N", "N", "N", "N", "N", "N", "B", "B", "B", "B", "B", "B", "N", "N", "N", "N", "N", "N", "B", "B", "B", "B", "B", "B", "N", "N", "N", "N", "N", "N", "B", "B", "B", "B", "B", "B", "N", "N", "B", "N", "B", "B", "N", "N", "N", "B", "B", "B", "B", "B", "N", "B", "N", "N", "N", "N", "B", "N", "B", "B", "B", "B", "N", "B", "N", "B", "B", "N", "N", "N", "B", "N", "B", "B", "N", "N", "N", "N", "B", "B", "B", "B", "N", "N", "B", "B", "N", "N", "B", "B", "N", "N", "B", "N", "N", "B", "Ta", "Ta", "Ta", "Ta", "Ta", "Ta", "Ta", "N", "Ta", "Ta", "Ta", "Ta", "Ta", "Ta", "Ta", "Ta", "Ta", "Ta", "Ta", "Ta", "Ta", "Ta", "Ta", "Ta", "Ta", "Ta", "Ta", "Ta", "Ta"], "cartesian_positions_angstrom": [[-3.875, -1.036, -13.913], [-0.538, 5.672, -13.86], [-2.754, 3.607, -13.818], [-7.154, -0.516, -13.814], [-4.923, 1.553, -13.766], [-1.646, 1.02, -13.771], [-6.038, 4.132, -13.773], [-2.358, 5.842, -11.611], [-6.799, 1.833, -11.563], [-3.062, 1.255, -11.535], [-5.42, -0.785, -11.525], [-4.428, 3.753, -11.482], [-7.638, -2.742, -11.447], [-1.137, 3.398, -11.43], [-2.558, 2.667, -9.599], [-0.036, 2.642, -9.584], [-7.628, 2.707, -9.573], [-3.845, -1.724, -9.577], [-5.108, 2.687, -9.56], [-1.243, 5.453, -9.56], [-1.301, 1.806, -9.517], [-2.541, -0.91, -9.543], [-6.373, -1.755, -9.504], [-3.857, 1.871, -9.449], [-5.13, -0.879, -9.471], [-6.369, 1.893, -9.373], [-2.563, 3.63, -8.314], [-1.269, 4.493, -8.323], [-3.838, 4.504, -8.324], [-7.655, -3.607, -8.292], [-1.281, 0.878, -8.3], [-2.547, -0.009, -8.295], [-0.006, 3.606, -8.292], [-6.384, -2.722, -8.294], [-5.111, 3.625, -8.284], [-3.832, 0.89, -8.281], [-5.116, 0.012, -8.252], [-6.399, 0.89, -8.263], [-2.554, 2.707, -7.036], [-0.004, 2.699, -7.029], [-0.004, 6.316, -7.025], [-1.279, 5.413, -7.013], [-2.554, -0.916, -7.022], [-1.28, 1.802, -7.01], [-5.11, 2.709, -7.013], [-3.828, -1.807, -7.011], [-3.83, 1.811, -6.99], [-6.386, -1.806, -6.998], [-5.108, -0.907, -6.994], [-6.39, 1.81, -6.973], [-1.275, 4.509, -5.751], [-1.279, 0.9, -5.751], [-0.004, -0.0, -5.738], [-7.669, -0.007, -5.739], [-2.554, 3.614, -5.743], [-3.838, 4.507, -5.75], [-3.838, 0.898, -5.732], [-2.554, -0.002, -5.739], [-5.113, 3.612, -5.733], [-6.39, -2.714, -5.739], [-5.111, -0.006, -5.723], [-6.391, 0.895, -5.729], [-1.274, 1.8, -4.464], [-1.274, 5.419, -4.466], [-2.549, 2.706, -4.472], [-3.826, -1.809, -4.463], [-3.831, 1.812, -4.456], [-0.003, 2.71, -4.472], [-7.663, 2.709, -4.472], [-5.11, 2.712, -4.471], [-6.389, -1.805, -4.458], [-6.385, 1.807, -4.454], [-2.551, -0.904, -4.47], [-5.106, -0.907, -4.465], [-1.278, 4.517, -3.194], [-1.278, 0.903, -3.194], [-6.387, 0.903, -3.194], [-6.387, -2.71, -3.194], [-3.832, 0.903, -3.194], [-3.832, 4.517, -3.194], [0.0, 0.0, -3.194], [0.0, 3.613, -3.194], [-5.11, 3.613, -3.194], [-5.11, 0.0, -3.194], [-2.555, 3.613, -3.194], [-2.555, 0.0, -3.194], [0.0, 6.323, -1.916], [0.0, 2.71, -1.916], [-5.11, 2.71, -1.916], [-5.11, -0.903, -1.916], [-2.555, 2.71, -1.916], [-2.555, -0.903, -1.916], [-6.387, -1.807, -1.916], [-6.387, 1.807, -1.916], [-3.832, -1.807, -1.916], [-3.832, 1.807, -1.916], [-1.278, 5.42, -1.916], [-1.278, 1.807, -1.916], [-6.387, -2.71, -0.639], [-6.387, 0.903, -0.639], [-3.832, 4.517, -0.639], [-3.832, 0.903, -0.639], [-1.278, 4.517, -0.639], [-1.278, 0.903, -0.639], [-5.11, 0.0, -0.639], [-5.11, 3.613, -0.639], [-2.555, 0.0, -0.639], [-2.555, 3.613, -0.639], [0.0, 0.0, -0.639], [0.0, 3.613, -0.639], [-5.11, -0.903, 0.639], [-5.11, 2.71, 0.639], [-2.555, -0.903, 0.639], [-2.555, 2.71, 0.639], [-7.665, 2.71, 0.639], [-7.665, -0.903, 0.639], [-3.832, 1.807, 0.639], [-3.832, 5.42, 0.639], [-1.278, 1.807, 0.639], [-1.278, 5.42, 0.639], [-6.387, -1.807, 0.639], [-6.387, 1.807, 0.639], [-3.832, 0.903, 1.916], [-3.832, 4.517, 1.916], [-1.278, 0.903, 1.916], [-1.278, 4.517, 1.916], [-6.387, -2.71, 1.916], [-6.387, 0.903, 1.916], [-2.555, 3.613, 1.916], [-2.555, 0.0, 1.916], [0.0, 3.613, 1.916], [0.0, 7.227, 1.916], [-5.11, 0.0, 1.916], [-5.11, 3.613, 1.916], [-2.555, 2.71, 3.194], [-2.555, -0.903, 3.194], [0.0, 2.71, 3.194], [0.0, 6.323, 3.194], [-5.11, -0.903, 3.194], [-5.11, 2.71, 3.194], [-1.278, 5.42, 3.194], [-1.278, 1.807, 3.194], [-6.387, 1.807, 3.194], [-6.387, -1.807, 3.194], [-3.832, 1.807, 3.194], [-3.832, 5.42, 3.194], [-1.274, 4.509, 4.464], [-1.279, 0.904, 4.463], [-7.661, -0.008, 4.463], [-3.83, 4.509, 4.47], [-2.55, -0.002, 4.457], [-0.003, -0.001, 4.457], [-3.829, 0.9, 4.473], [-6.386, -2.718, 4.474], [-6.389, 0.897, 4.469], [-5.106, 3.606, 4.464], [-5.108, -0.001, 4.467], [-2.552, 3.606, 4.463], [-1.283, 1.803, 5.731], [-1.283, 5.406, 5.729], [-2.557, -0.913, 5.732], [-3.839, -1.811, 5.736], [-7.678, 2.702, 5.732], [-0.007, 2.702, 5.75], [-5.118, 2.7, 5.748], [-2.56, 2.703, 5.743], [-6.393, -1.807, 5.743], [-5.117, -0.914, 5.751], [-3.835, 1.808, 5.738], [-6.397, 1.801, 5.736], [-2.561, 0.004, 6.976], [-7.661, -3.618, 6.983], [-1.271, 0.898, 7.006], [-2.555, 3.609, 7.006], [-1.283, 4.51, 7.004], [-5.119, 3.605, 7.011], [-5.111, -0.004, 7.014], [-3.839, 4.509, 7.029], [-6.392, -2.713, 7.028], [-3.836, 0.899, 7.02], [-0.003, 3.613, 7.016], [-6.392, 0.89, 7.028], [-1.267, 1.818, 8.277], [-1.284, 5.422, 8.272], [0.005, 6.299, 8.271], [-2.569, -0.921, 8.277], [-5.113, 2.673, 8.296], [-2.552, 2.688, 8.293], [-3.827, 1.809, 8.288], [-6.381, 1.786, 8.306], [-3.85, -1.815, 8.31], [-6.394, -1.78, 8.305], [-5.11, -0.912, 8.332], [-7.668, -0.901, 8.33], [-2.54, 0.115, 9.373], [0.004, 0.084, 9.39], [-1.254, 0.874, 9.513], [-1.31, 4.536, 9.504], [-5.123, 3.589, 9.514], [-2.552, 3.663, 9.519], [-3.804, 0.918, 9.577], [-6.368, -2.762, 9.579], [-5.08, 0.039, 9.592], [-3.879, 4.44, 9.592], [-6.386, 0.91, 9.597], [-0.029, 3.689, 9.599], [-6.844, 2.905, 11.444], [-5.013, -2.143, 11.446], [-3.799, 2.613, 11.463], [-0.666, 1.731, 11.485], [-3.182, -0.046, 11.537], [-1.559, 4.554, 11.601], [-6.287, 0.274, 11.657], [-1.219, -0.524, 11.775], [-1.156, -0.419, 13.833], [-5.54, 2.671, 13.823], [-2.273, 2.185, 13.837], [-6.643, -1.991, 13.88], [-3.387, 4.732, 13.892], [-4.434, 0.089, 13.931], [-0.078, 4.204, 14.015], [-0.635, 1.877, 16.199], [-1.716, 4.485, 16.238], [-3.903, 2.406, 16.202], [-6.092, 0.331, 16.25], [-2.827, -0.18, 16.225], [-5.0, -2.246, 16.204], [-7.166, 2.921, 16.219], [-2.274, 2.147, 18.543], [-3.355, 4.72, 18.56], [-5.551, 2.654, 18.554], [-0.073, 4.215, 18.577], [-4.444, 0.082, 18.561], [-6.644, -1.996, 18.526], [-1.176, -0.439, 18.556]]}, "structure_relaxed_in_r2scan": {"lattice_angstrom": [[0.0, 7.227, 0.0], [-7.665, -3.613, 0.0], [3.361, 2.837, 34.611]], "species": ["Ta", "Ta", "Ta", "Ta", "Ta", "Ta", "Ta", "Ta", "Ta", "Ta", "Ta", "Ta", "Ta", "Ta", "N", "N", "N", "B", "N", "B", "B", "N", "B", "B", "N", "B", "B", "N", "N", "B", "N", "B", "B", "N", "B", "N", "B", "N", "N", "N", "N", "B", "N", "B", "N", "B", "B", "B", "N", "B", "N", "N", "B", "B", "B", "N", "N", "B", "B", "N", "B", "N", "B", "B", "N", "B", "B", "N", "N", "N", "B", "B", "N", "N", "N", "N", "N", "N", "N", "N", "B", "B", "B", "B", "B", "B", "N", "N", "N", "N", "N", "N", "B", "B", "B", "B", "B", "B", "N", "N", "N", "N", "N", "N", "B", "B", "B", "B", "B", "B", "N", "N", "N", "N", "N", "N", "B", "B", "B", "B", "B", "B", "N", "N", "N", "N", "N", "N", "B", "B", "B", "B", "B", "B", "N", "N", "N", "N", "N", "N", "B", "B", "B", "B", "B", "B", "N", "N", "B", "N", "B", "B", "N", "N", "N", "B", "B", "B", "B", "B", "N", "B", "N", "N", "N", "N", "B", "N", "B", "B", "B", "B", "N", "B", "N", "B", "B", "N", "N", "N", "B", "N", "B", "B", "N", "N", "N", "N", "B", "B", "B", "B", "N", "N", "B", "B", "N", "N", "B", "B", "N", "N", "B", "N", "N", "B", "Ta", "Ta", "Ta", "Ta", "Ta", "Ta", "Ta", "N", "Ta", "Ta", "Ta", "Ta", "Ta", "Ta", "Ta", "Ta", "Ta", "Ta", "Ta", "Ta", "Ta", "Ta", "Ta", "Ta", "Ta", "Ta", "Ta", "Ta", "Ta"], "cartesian_positions_angstrom": [[-4.081, -0.992, -13.878], [-0.785, 5.701, -13.865], [-2.97, 3.66, -13.822], [-7.346, -0.451, -13.807], [-5.123, 1.606, -13.766], [-1.86, 1.072, -13.756], [-6.276, 4.188, -13.771], [-2.532, 5.854, -11.608], [-7.057, 1.827, -11.615], [-3.232, 1.299, -11.524], [-5.642, -0.616, -11.5], [-4.648, 3.867, -11.487], [-7.743, -2.738, -11.418], [-1.319, 3.402, -11.443], [-2.548, 2.654, -9.594], [-0.039, 2.631, -9.609], [-7.634, 2.743, -9.602], [-3.854, -1.739, -9.572], [-5.086, 2.744, -9.541], [-1.251, 5.486, -9.6], [-1.311, 1.806, -9.492], [-2.566, -0.885, -9.55], [-6.383, -1.777, -9.496], [-3.871, 1.891, -9.438], [-5.136, -0.9, -9.48], [-6.336, 1.882, -9.485], [-2.563, 3.635, -8.334], [-1.275, 4.512, -8.345], [-3.828, 4.52, -8.312], [-7.655, -3.611, -8.316], [-1.285, 0.875, -8.289], [-2.564, 0.002, -8.308], [-0.009, 3.625, -8.326], [-6.389, -2.715, -8.284], [-5.103, 3.638, -8.292], [-3.843, 0.904, -8.275], [-5.125, 0.019, -8.282], [-6.399, 0.906, -8.297], [-2.557, 2.715, -7.034], [-0.006, 2.713, -7.037], [-0.004, 6.32, -7.03], [-1.282, 5.423, -7.034], [-2.558, -0.904, -7.022], [-1.283, 1.809, -7.02], [-5.114, 2.714, -7.011], [-3.832, -1.801, -7.024], [-3.837, 1.814, -7.002], [-6.389, -1.798, -7.011], [-5.114, -0.899, -7.003], [-6.395, 1.812, -7.009], [-1.28, 4.515, -5.754], [-1.28, 0.904, -5.746], [-0.004, 0.0, -5.749], [-7.669, 0.001, -5.751], [-2.558, 3.615, -5.752], [-3.836, 4.515, -5.747], [-3.835, 0.905, -5.735], [-2.558, 0.001, -5.746], [-5.114, 3.614, -5.743], [-6.393, -2.708, -5.742], [-5.113, -0.001, -5.736], [-6.392, 0.902, -5.74], [-1.279, 1.807, -4.47], [-1.28, 5.421, -4.473], [-2.556, 2.71, -4.47], [-3.832, -1.808, -4.471], [-3.835, 1.81, -4.466], [-0.003, 2.71, -4.471], [-7.669, 2.71, -4.471], [-5.114, 2.712, -4.466], [-6.39, -1.805, -4.468], [-6.391, 1.808, -4.468], [-2.556, -0.904, -4.47], [-5.111, -0.905, -4.464], [-1.278, 4.517, -3.194], [-1.278, 0.903, -3.194], [-6.387, 0.903, -3.194], [-6.387, -2.71, -3.194], [-3.832, 0.903, -3.194], [-3.832, 4.517, -3.194], [0.0, 0.0, -3.194], [0.0, 3.613, -3.194], [-5.11, 3.613, -3.194], [-5.11, 0.0, -3.194], [-2.555, 3.613, -3.194], [-2.555, 0.0, -3.194], [0.0, 6.323, -1.916], [0.0, 2.71, -1.916], [-5.11, 2.71, -1.916], [-5.11, -0.903, -1.916], [-2.555, 2.71, -1.916], [-2.555, -0.903, -1.916], [-6.387, -1.807, -1.916], [-6.387, 1.807, -1.916], [-3.832, -1.807, -1.916], [-3.832, 1.807, -1.916], [-1.278, 5.42, -1.916], [-1.278, 1.807, -1.916], [-6.387, -2.71, -0.639], [-6.387, 0.903, -0.639], [-3.832, 4.517, -0.639], [-3.832, 0.903, -0.639], [-1.278, 4.517, -0.639], [-1.278, 0.903, -0.639], [-5.11, 0.0, -0.639], [-5.11, 3.613, -0.639], [-2.555, 0.0, -0.639], [-2.555, 3.613, -0.639], [0.0, 0.0, -0.639], [0.0, 3.613, -0.639], [-5.11, -0.903, 0.639], [-5.11, 2.71, 0.639], [-2.555, -0.903, 0.639], [-2.555, 2.71, 0.639], [-7.665, 2.71, 0.639], [-7.665, -0.903, 0.639], [-3.832, 1.807, 0.639], [-3.832, 5.42, 0.639], [-1.278, 1.807, 0.639], [-1.278, 5.42, 0.639], [-6.387, -1.807, 0.639], [-6.387, 1.807, 0.639], [-3.832, 0.903, 1.916], [-3.832, 4.517, 1.916], [-1.278, 0.903, 1.916], [-1.278, 4.517, 1.916], [-6.387, -2.71, 1.916], [-6.387, 0.903, 1.916], [-2.555, 3.613, 1.916], [-2.555, 0.0, 1.916], [0.0, 3.613, 1.916], [0.0, 7.227, 1.916], [-5.11, 0.0, 1.916], [-5.11, 3.613, 1.916], [-2.555, 2.71, 3.194], [-2.555, -0.903, 3.194], [0.0, 2.71, 3.194], [0.0, 6.323, 3.194], [-5.11, -0.903, 3.194], [-5.11, 2.71, 3.194], [-1.278, 5.42, 3.194], [-1.278, 1.807, 3.194], [-6.387, 1.807, 3.194], [-6.387, -1.807, 3.194], [-3.832, 1.807, 3.194], [-3.832, 5.42, 3.194], [-1.277, 4.515, 4.465], [-1.28, 0.907, 4.465], [-7.665, -0.001, 4.472], [-3.834, 4.516, 4.469], [-2.558, 0.003, 4.464], [-0.002, 0.004, 4.463], [-3.836, 0.906, 4.472], [-6.388, -2.709, 4.471], [-6.389, 0.903, 4.472], [-5.112, 3.614, 4.469], [-5.112, 0.001, 4.473], [-2.556, 3.614, 4.469], [-1.28, 1.808, 5.742], [-1.279, 5.419, 5.738], [-2.558, -0.904, 5.735], [-3.836, -1.807, 5.746], [-7.666, 2.712, 5.736], [-0.003, 2.71, 5.751], [-5.113, 2.708, 5.746], [-2.558, 2.712, 5.745], [-6.391, -1.806, 5.752], [-5.113, -0.906, 5.752], [-3.834, 1.809, 5.749], [-6.391, 1.806, 5.748], [-2.56, 0.005, 6.996], [-7.665, -3.611, 7.001], [-1.278, 0.905, 7.005], [-2.557, 3.622, 7.021], [-1.283, 4.523, 7.009], [-5.114, 3.613, 7.02], [-5.115, 0.001, 7.033], [-3.84, 4.519, 7.026], [-6.389, -2.706, 7.033], [-3.835, 0.9, 7.026], [-0.004, 3.62, 7.032], [-6.391, 0.897, 7.029], [-1.267, 1.83, 8.286], [-1.291, 5.432, 8.299], [0.002, 6.305, 8.276], [-2.568, -0.901, 8.288], [-5.111, 2.671, 8.295], [-2.552, 2.703, 8.297], [-3.819, 1.814, 8.308], [-6.389, 1.791, 8.32], [-3.85, -1.799, 8.321], [-6.391, -1.782, 8.33], [-5.113, -0.899, 8.339], [-7.664, -0.901, 8.325], [-2.521, 0.125, 9.401], [-0.003, 0.083, 9.408], [-1.244, 0.886, 9.497], [-1.309, 4.526, 9.501], [-5.116, 3.609, 9.495], [-2.558, 3.657, 9.535], [-3.802, 0.926, 9.605], [-6.368, -2.773, 9.573], [-5.082, 0.052, 9.601], [-3.871, 4.472, 9.557], [-6.4, 0.912, 9.607], [-0.048, 3.672, 9.597], [-6.878, 2.831, 11.458], [-5.09, -2.217, 11.464], [-3.813, 2.489, 11.495], [-0.753, 1.651, 11.511], [-3.239, -0.142, 11.55], [-1.631, 4.565, 11.602], [-6.34, 0.212, 11.67], [-1.236, -0.533, 11.731], [-1.225, -0.475, 13.841], [-5.61, 2.631, 13.849], [-2.364, 2.126, 13.854], [-6.688, -2.022, 13.866], [-3.454, 4.693, 13.864], [-4.507, 0.044, 13.894], [-0.128, 4.144, 13.99], [-0.706, 1.818, 16.166], [-1.793, 4.44, 16.223], [-3.982, 2.344, 16.198], [-6.148, 0.296, 16.24], [-2.889, -0.223, 16.204], [-5.07, -2.292, 16.198], [-7.243, 2.882, 16.195], [-2.329, 2.121, 18.496], [-3.445, 4.685, 18.495], [-5.634, 2.618, 18.49], [-0.138, 4.185, 18.546], [-4.507, 0.042, 18.51], [-6.727, -2.025, 18.46], [-1.268, -0.481, 18.487]]}}, {"contact_face": "(110)", "contact_strains_percent": [-5.3, -5.3], "area_angstrom2": 27.7, "formula": "B48N48Ta24", "electron_barrier_eV": 3.12, "hole_barrier_eV": 2.66, "interface_energy_J_per_m2": 2.77, "k_mesh": [6, 4, 1], "largest_force_eV_per_angstrom": 0.28, "relaxation_settled": true, "thickest_mixed_layer_angstrom": 0.0, "contact_atoms": 24, "contact_atoms_over_3.6_angstrom_from_the_semiconductors": 16, "structure_from_the_learned_potential": {"lattice_angstrom": [[2.555, 3.613, 0.0], [-5.11, 3.613, 0.0], [-0.005, -0.011, 35.469]], "species": ["Ta", "Ta", "Ta", "Ta", "Ta", "Ta", "Ta", "Ta", "N", "N", "B", "B", "B", "N", "B", "N", "N", "B", "N", "B", "N", "N", "B", "B", "B", "N", "B", "B", "N", "B", "N", "N", "B", "B", "B", "N", "N", "N", "N", "N", "N", "B", "B", "B", "N", "N", "N", "B", "B", "B", "N", "N", "N", "B", "B", "B", "N", "N", "N", "B", "B", "B", "N", "N", "N", "B", "B", "B", "N", "N", "N", "B", "B", "B", "N", "N", "B", "B", "N", "B", "N", "N", "B", "N", "B", "B", "N", "B", "B", "B", "N", "N", "B", "N", "B", "N", "B", "N", "N", "B", "B", "B", "N", "N", "Ta", "Ta", "Ta", "Ta", "Ta", "Ta", "Ta", "Ta", "Ta", "Ta", "Ta", "Ta", "Ta", "Ta", "Ta", "Ta"], "cartesian_positions_angstrom": [[-3.801, 4.759, -14.05], [1.285, 3.866, -14.013], [-1.267, 2.961, -14.008], [-1.239, 5.661, -14.01], [0.047, 2.054, -11.608], [-2.562, 3.871, -11.538], [-2.537, 6.571, -11.524], [0.014, 4.792, -11.478], [-2.554, 2.657, -9.611], [0.005, 2.705, -9.55], [-1.31, 5.451, -9.538], [1.296, 1.867, -9.524], [-1.252, 1.845, -9.52], [-2.554, 6.32, -9.466], [-2.559, 3.596, -8.301], [-1.29, 4.487, -8.305], [-3.824, 4.496, -8.312], [0.005, 3.622, -8.299], [-1.273, 0.9, -8.293], [0.004, 0.012, -8.265], [-2.566, 2.704, -7.032], [-0.001, 2.713, -7.022], [-1.288, 5.418, -7.005], [1.279, 1.809, -7.009], [-1.282, 1.81, -7.003], [-2.56, 6.329, -6.997], [-2.556, 3.611, -5.746], [0.0, 3.617, -5.741], [-1.281, 4.512, -5.743], [-0.005, 0.003, -5.731], [-3.834, 4.515, -5.743], [-1.281, 0.907, -5.736], [-1.28, 5.422, -4.468], [1.278, 1.81, -4.468], [-1.278, 1.812, -4.466], [-2.559, 2.705, -4.473], [-0.001, 2.707, -4.474], [-2.556, 6.321, -4.467], [-1.278, 4.517, -3.194], [-3.832, 4.517, -3.194], [-1.278, 0.903, -3.194], [-2.555, 3.613, -3.194], [-5.11, 3.613, -3.194], [0.0, 3.613, -3.194], [-2.555, 2.71, -1.916], [-2.555, 6.323, -1.916], [0.0, 2.71, -1.916], [-1.278, 5.42, -1.916], [1.278, 1.807, -1.916], [-1.278, 1.807, -1.916], [-1.278, 4.517, -0.639], [-3.832, 4.517, -0.639], [-1.278, 0.903, -0.639], [-2.555, 3.613, -0.639], [0.0, 0.0, -0.639], [0.0, 3.613, -0.639], [-2.555, 2.71, 0.639], [-2.555, 6.323, 0.639], [0.0, 2.71, 0.639], [-1.278, 5.42, 0.639], [-3.832, 5.42, 0.639], [-1.278, 1.807, 0.639], [-1.278, 4.517, 1.916], [-3.832, 4.517, 1.916], [-1.278, 0.903, 1.916], [-2.555, 3.613, 1.916], [-5.11, 3.613, 1.916], [0.0, 3.613, 1.916], [-2.555, 2.71, 3.194], [-2.555, 6.323, 3.194], [0.0, 2.71, 3.194], [-1.278, 5.42, 3.194], [1.278, 1.807, 3.194], [-1.278, 1.807, 3.194], [-3.835, 4.516, 4.465], [-1.282, 0.9, 4.469], [-2.56, 3.614, 4.472], [-0.002, 3.614, 4.472], [-1.283, 4.51, 4.472], [-0.001, 0.005, 4.47], [-0.005, 2.71, 5.744], [-2.562, 2.712, 5.748], [1.274, 1.804, 5.735], [-2.555, 6.32, 5.744], [-1.284, 1.807, 5.742], [-1.276, 5.415, 5.747], [-3.838, 4.52, 7.003], [-0.004, 3.61, 7.012], [-2.565, 3.61, 7.013], [0.005, 0.001, 7.01], [-1.277, 0.898, 7.023], [-1.285, 4.51, 7.036], [1.279, 1.821, 8.266], [0.004, 2.704, 8.298], [-1.272, 1.813, 8.3], [-2.569, 2.68, 8.315], [-1.285, 5.404, 8.308], [-2.549, 6.305, 8.314], [-3.828, 4.518, 9.47], [0.026, 3.65, 9.524], [0.021, 0.06, 9.534], [-2.586, 3.643, 9.545], [-1.271, 0.899, 9.555], [-1.275, 4.464, 9.619], [-1.265, 2.985, 11.483], [-3.817, 4.765, 11.527], [-1.286, 5.679, 11.545], [1.322, 3.86, 11.611], [-2.521, 3.851, 14.014], [0.008, 4.763, 14.012], [0.005, 2.055, 14.017], [-2.527, 6.562, 14.056], [1.293, 3.853, 16.498], [-1.259, 2.948, 16.501], [-1.257, 5.657, 16.493], [-3.815, 4.755, 16.504], [0.018, 4.752, 18.973], [-2.535, 3.847, 18.981], [-2.538, 6.559, 18.97], [0.015, 2.043, 18.977]]}, "structure_relaxed_in_r2scan": {"lattice_angstrom": [[2.555, 3.613, 0.0], [-5.11, 3.613, 0.0], [0.006, -0.008, 35.533]], "species": ["Ta", "Ta", "Ta", "Ta", "Ta", "Ta", "Ta", "Ta", "N", "N", "B", "B", "B", "N", "B", "N", "N", "B", "N", "B", "N", "N", "B", "B", "B", "N", "B", "B", "N", "B", "N", "N", "B", "B", "B", "N", "N", "N", "N", "N", "N", "B", "B", "B", "N", "N", "N", "B", "B", "B", "N", "N", "N", "B", "B", "B", "N", "N", "N", "B", "B", "B", "N", "N", "N", "B", "B", "B", "N", "N", "N", "B", "B", "B", "N", "N", "B", "B", "N", "B", "N", "N", "B", "N", "B", "B", "N", "B", "B", "B", "N", "N", "B", "N", "B", "N", "B", "N", "N", "B", "B", "B", "N", "N", "Ta", "Ta", "Ta", "Ta", "Ta", "Ta", "Ta", "Ta", "Ta", "Ta", "Ta", "Ta", "Ta", "Ta", "Ta", "Ta"], "cartesian_positions_angstrom": [[-3.826, 4.762, -14.044], [1.251, 3.886, -14.03], [-1.281, 2.971, -14.028], [-1.242, 5.659, -13.997], [0.046, 2.067, -11.636], [-2.596, 3.871, -11.529], [-2.554, 6.59, -11.521], [-0.002, 4.785, -11.463], [-2.558, 2.656, -9.614], [0.003, 2.723, -9.566], [-1.322, 5.456, -9.519], [1.299, 1.877, -9.522], [-1.248, 1.862, -9.519], [-2.554, 6.336, -9.463], [-2.559, 3.606, -8.306], [-1.286, 4.494, -8.294], [-3.825, 4.508, -8.309], [0.008, 3.631, -8.313], [-1.27, 0.912, -8.294], [0.004, 0.027, -8.277], [-2.561, 2.705, -7.026], [0.007, 2.711, -7.025], [-1.286, 5.419, -7.009], [1.288, 1.81, -7.016], [-1.276, 1.813, -7.015], [-2.553, 6.329, -7.002], [-2.555, 3.611, -5.744], [0.006, 3.612, -5.745], [-1.277, 4.51, -5.742], [0.003, -0.002, -5.736], [-3.829, 4.512, -5.743], [-1.273, 0.904, -5.74], [-1.278, 5.42, -4.467], [1.274, 1.804, -4.469], [-1.278, 1.808, -4.467], [-2.556, 2.708, -4.469], [0.0, 2.709, -4.468], [-2.558, 6.319, -4.464], [-1.278, 4.517, -3.194], [-3.832, 4.517, -3.194], [-1.278, 0.903, -3.194], [-2.555, 3.613, -3.194], [-5.11, 3.613, -3.194], [0.0, 3.613, -3.194], [-2.555, 2.71, -1.916], [-2.555, 6.323, -1.916], [0.0, 2.71, -1.916], [-1.278, 5.42, -1.916], [1.278, 1.807, -1.916], [-1.278, 1.807, -1.916], [-1.278, 4.517, -0.639], [-3.832, 4.517, -0.639], [-1.278, 0.903, -0.639], [-2.555, 3.613, -0.639], [0.0, 0.0, -0.639], [0.0, 3.613, -0.639], [-2.555, 2.71, 0.639], [-2.555, 6.323, 0.639], [0.0, 2.71, 0.639], [-1.278, 5.42, 0.639], [-3.832, 5.42, 0.639], [-1.278, 1.807, 0.639], [-1.278, 4.517, 1.916], [-3.832, 4.517, 1.916], [-1.278, 0.903, 1.916], [-2.555, 3.613, 1.916], [-5.11, 3.613, 1.916], [0.0, 3.613, 1.916], [-2.555, 2.71, 3.194], [-2.555, 6.323, 3.194], [0.0, 2.71, 3.194], [-1.278, 5.42, 3.194], [1.278, 1.807, 3.194], [-1.278, 1.807, 3.194], [-3.836, 4.517, 4.47], [-1.274, 0.901, 4.473], [-2.555, 3.614, 4.467], [0.001, 3.611, 4.47], [-1.275, 4.513, 4.467], [0.001, -0.006, 4.468], [0.005, 2.71, 5.744], [-2.553, 2.705, 5.743], [1.283, 1.808, 5.746], [-2.546, 6.321, 5.747], [-1.272, 1.808, 5.748], [-1.274, 5.416, 5.743], [-3.825, 4.525, 7.014], [0.007, 3.62, 7.02], [-2.561, 3.609, 7.013], [0.013, 0.007, 7.017], [-1.266, 0.907, 7.027], [-1.282, 4.512, 7.031], [1.285, 1.84, 8.288], [0.004, 2.721, 8.302], [-1.274, 1.823, 8.316], [-2.563, 2.693, 8.303], [-1.278, 5.414, 8.31], [-2.542, 6.319, 8.31], [-3.831, 4.531, 9.47], [0.028, 3.671, 9.526], [0.025, 0.072, 9.527], [-2.598, 3.655, 9.524], [-1.275, 0.914, 9.569], [-1.278, 4.467, 9.62], [-1.278, 2.974, 11.466], [-3.83, 4.779, 11.527], [-1.317, 5.674, 11.534], [1.325, 3.87, 11.64], [-2.516, 3.847, 14.001], [-0.0, 4.772, 14.032], [-0.023, 2.074, 14.033], [-2.545, 6.564, 14.048], [1.296, 3.862, 16.515], [-1.271, 2.958, 16.526], [-1.276, 5.671, 16.518], [-3.818, 4.766, 16.522], [0.008, 4.764, 19.011], [-2.552, 3.864, 19.019], [-2.54, 6.572, 19.015], [0.019, 2.054, 19.023]]}}], "notes_on_the_results": {"notes": ["the search could add or remove atoms at the chemical potentials given, as if from a reservoir, and the interface energy includes what that gained; had the two crystals been their only source, with pure elements left over, the same cells would give 2.85 J/m², or less if those elements reacted in turn"]}, "run_times": ["structure search with the learned potential PET-MAD, 4 runs (120 to 235 atoms): 744 to 893 s each on 16 vCPUs (AMD EPYC, Intel Xeon).", "r²SCAN relaxation in our DFT code, 3 runs (120 to 235 atoms): 93 to 510 s each on 16 vCPUs (AMD EPYC).", "r²SCAN single point in our DFT code (196 atoms): 447 s on 16 vCPUs (AMD EPYC).", "r²SCAN single point in our DFT code, 2 runs (120 to 235 atoms): 57 to 205 s each on 16 vCPUs (AMD EPYC)."]}